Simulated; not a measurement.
{"series": "on several surfaces: first AlMe₂(OiPr) monomer binds at X–H and loses Me as CH₄; then the grafted group loses Me as CH₄ to another X–H; and in this step the grafted group loses OiPr as iPrOH to another X–H", "what_changes": "the surface", "about": "These values are gathered from the members' own records, and the series may have further members that aren't given here. A pair of members is compared in the methods that have both. The methods disagree on it if two put it in opposite orders, each by more than any stated margin, and it's otherwise too close to tell if one is within that margin. Signs are counted likewise. A percentage is null where the mean size is within the margin. Agreement between methods doesn't show that they're right.", "quantities": [{"quantity": "the barrier from the lowest earlier minimum on the surface to the saddle, in eV", "methods_and_checks": ["Plane-wave PAW DFT on slabs in the DFT code, with no zero-point terms. A learned potential proposed the structures, r²SCAN+rVV10 converged them, and any other method is a single point on those. This sort of step missed our check against measurements. Against 4 measured apparent activation energies, of silanes with silica's OH and of water with Al–CH₃, with zero-point terms added, r²SCAN+rVV10 was off by 0.27 eV on average (31% of their mean size), and too low in 2. On the same structures the error was 0.26 eV (30%) in HSE06-D3(BJ), 0.28 eV (33%) in rev-vdW-DF2, 0.48 eV (56%) in RPBE. Of 5 differences over 0.3 eV between those cases, r²SCAN+rVV10 had the right sign in 3, and was off by 0.45 eV (55%) on average. One reference was measured in supercritical CO₂, and one is our slope through two measured rates. No barrier of a metal precursor, or on a nitride, was checked. As a rough test of energies, one molecule's ligand exchanges in r²SCAN+rVV10 released this share of a whole cycle's measured heat, which includes the film's condensation: 72% for Al₂O₃. RPBE has no dispersion term, so can put a state that dispersion binds, as it does a large adsorbed molecule, far too high. The methods' agreement is therefore also counted without it."], "members": [{"member": "amorphous SiO₂ with 4.1 OH per nm²", "note": "Its own record lists a doubt. Its first exchange was kept to paired silanols, and so may be at another site than that exchange's own record has. It lies at whichever site of one amorphous patch its own search chose, so a difference from another member can be that of their sites.", "r²SCAN+rVV10": 0.45, "HSE06-D3(BJ)": 0.47, "rev-vdW-DF2": 0.39, "RPBE": 0.47, "ωB97M-V": 0.6}, {"member": "hydroxylated α-Al₂O₃(0001), with 15.3 bridging OH per nm²", "r²SCAN+rVV10": 0.72, "HSE06-D3(BJ)": 0.74, "rev-vdW-DF2": 0.67, "RPBE": 0.72, "ωB97M-V": 0.83}], "agreement": {"margin": 0.03, "all methods but RPBE": {"on_each_member's_sign": {"agree": 2, "disagree": 0}, "on_each_pair's_order": {"agree": 1, "disagree": 0}}, "all methods": {"on_each_member's_sign": {"agree": 2, "disagree": 0}, "on_each_pair's_order": {"agree": 1, "disagree": 0}}, "HSE06-D3(BJ) against r²SCAN+rVV10": {"on_each_member's_sign": {"agree": 2, "disagree": 0}, "on_each_pair's_order": {"agree": 1, "disagree": 0}, "mean_difference": 0.02, "mean_absolute_difference_as_percent_of_the_mean_size": 3.4, "mean_absolute_difference_in_changes_between_members_as_percent_of_their_mean_size": 0.0}, "rev-vdW-DF2 against r²SCAN+rVV10": {"on_each_member's_sign": {"agree": 2, "disagree": 0}, "on_each_pair's_order": {"agree": 1, "disagree": 0}, "mean_difference": -0.055, "mean_absolute_difference_as_percent_of_the_mean_size": 9.4, "mean_absolute_difference_in_changes_between_members_as_percent_of_their_mean_size": 3.7}, "ωB97M-V against r²SCAN+rVV10": {"on_each_member's_sign": {"agree": 2, "disagree": 0}, "on_each_pair's_order": {"agree": 1, "disagree": 0}, "mean_difference": 0.13, "mean_absolute_difference_as_percent_of_the_mean_size": 22.2, "mean_absolute_difference_in_changes_between_members_as_percent_of_their_mean_size": 14.8}, "RPBE against r²SCAN+rVV10": {"on_each_member's_sign": {"agree": 2, "disagree": 0}, "on_each_pair's_order": {"agree": 1, "disagree": 0}, "mean_difference": 0.01, "mean_absolute_difference_as_percent_of_the_mean_size": 1.7, "mean_absolute_difference_in_changes_between_members_as_percent_of_their_mean_size": 7.4}}}, {"quantity": "the largest rise on the whole way from the reactants to the products, any desorption included, in eV", "methods_and_checks": ["Plane-wave PAW DFT on slabs in the DFT code, with no zero-point terms. A learned potential proposed the structures, r²SCAN+rVV10 converged them, and any other method is a single point on those. This sort of step missed our check against measurements. Against 4 measured apparent activation energies, of silanes with silica's OH and of water with Al–CH₃, with zero-point terms added, r²SCAN+rVV10 was off by 0.27 eV on average (31% of their mean size), and too low in 2. On the same structures the error was 0.26 eV (30%) in HSE06-D3(BJ), 0.28 eV (33%) in rev-vdW-DF2, 0.48 eV (56%) in RPBE. Of 5 differences over 0.3 eV between those cases, r²SCAN+rVV10 had the right sign in 3, and was off by 0.45 eV (55%) on average. One reference was measured in supercritical CO₂, and one is our slope through two measured rates. No barrier of a metal precursor, or on a nitride, was checked. As a rough test of energies, one molecule's ligand exchanges in r²SCAN+rVV10 released this share of a whole cycle's measured heat, which includes the film's condensation: 72% for Al₂O₃. RPBE has no dispersion term, so can put a state that dispersion binds, as it does a large adsorbed molecule, far too high. The methods' agreement is therefore also counted without it."], "members": [{"member": "amorphous SiO₂ with 4.1 OH per nm²", "note": "Its own record lists a doubt. Its first exchange was kept to paired silanols, and so may be at another site than that exchange's own record has. It lies at whichever site of one amorphous patch its own search chose, so a difference from another member can be that of their sites.", "r²SCAN+rVV10": 2.49, "HSE06-D3(BJ)": 2.41, "rev-vdW-DF2": 2.29, "RPBE": 1.67, "ωB97M-V": 2.44}, {"member": "hydroxylated α-Al₂O₃(0001), with 15.3 bridging OH per nm²", "r²SCAN+rVV10": 1.9, "HSE06-D3(BJ)": 1.81, "rev-vdW-DF2": 1.77, "RPBE": 1.15, "ωB97M-V": 1.89}], "agreement": {"margin": 0.03, "all methods but RPBE": {"on_each_member's_sign": {"agree": 2, "disagree": 0}, "on_each_pair's_order": {"agree": 1, "disagree": 0}}, "all methods": {"on_each_member's_sign": {"agree": 2, "disagree": 0}, "on_each_pair's_order": {"agree": 1, "disagree": 0}}, "HSE06-D3(BJ) against r²SCAN+rVV10": {"on_each_member's_sign": {"agree": 2, "disagree": 0}, "on_each_pair's_order": {"agree": 1, "disagree": 0}, "mean_difference": -0.085, "mean_absolute_difference_as_percent_of_the_mean_size": 3.9, "mean_absolute_difference_in_changes_between_members_as_percent_of_their_mean_size": 1.7}, "rev-vdW-DF2 against r²SCAN+rVV10": {"on_each_member's_sign": {"agree": 2, "disagree": 0}, "on_each_pair's_order": {"agree": 1, "disagree": 0}, "mean_difference": -0.165, "mean_absolute_difference_as_percent_of_the_mean_size": 7.5, "mean_absolute_difference_in_changes_between_members_as_percent_of_their_mean_size": 11.9}, "ωB97M-V against r²SCAN+rVV10": {"on_each_member's_sign": {"agree": 2, "disagree": 0}, "on_each_pair's_order": {"agree": 1, "disagree": 0}, "mean_difference": -0.03, "mean_absolute_difference_as_percent_of_the_mean_size": 1.4, "mean_absolute_difference_in_changes_between_members_as_percent_of_their_mean_size": 6.8}, "RPBE against r²SCAN+rVV10": {"on_each_member's_sign": {"agree": 2, "disagree": 0}, "on_each_pair's_order": {"agree": 1, "disagree": 0}, "mean_difference": -0.785, "mean_absolute_difference_as_percent_of_the_mean_size": 35.8, "mean_absolute_difference_in_changes_between_members_as_percent_of_their_mean_size": 11.9}}}, {"quantity": "the reaction energy, in eV", "methods_and_checks": ["Plane-wave PAW DFT on slabs in the DFT code, with no zero-point terms. A learned potential proposed the structures, r²SCAN+rVV10 converged them, and any other method is a single point on those. This sort of step missed our check against measurements. Against 4 measured apparent activation energies, of silanes with silica's OH and of water with Al–CH₃, with zero-point terms added, r²SCAN+rVV10 was off by 0.27 eV on average (31% of their mean size), and too low in 2. On the same structures the error was 0.26 eV (30%) in HSE06-D3(BJ), 0.28 eV (33%) in rev-vdW-DF2, 0.48 eV (56%) in RPBE. Of 5 differences over 0.3 eV between those cases, r²SCAN+rVV10 had the right sign in 3, and was off by 0.45 eV (55%) on average. One reference was measured in supercritical CO₂, and one is our slope through two measured rates. No barrier of a metal precursor, or on a nitride, was checked. As a rough test of energies, one molecule's ligand exchanges in r²SCAN+rVV10 released this share of a whole cycle's measured heat, which includes the film's condensation: 72% for Al₂O₃. RPBE has no dispersion term, so can put a state that dispersion binds, as it does a large adsorbed molecule, far too high. The methods' agreement is therefore also counted without it."], "members": [{"member": "amorphous SiO₂ with 4.1 OH per nm²", "note": "Its own record lists a doubt. In RPBE another of its products lies lower. Its first exchange was kept to paired silanols, and so may be at another site than that exchange's own record has. It lies at whichever site of one amorphous patch its own search chose, so a difference from another member can be that of their sites.", "r²SCAN+rVV10": 2.43, "HSE06-D3(BJ)": 2.36, "rev-vdW-DF2": 2.28, "RPBE": 1.75, "ωB97M-V": 2.4}, {"member": "hydroxylated α-Al₂O₃(0001), with 15.3 bridging OH per nm²", "r²SCAN+rVV10": 1.9, "HSE06-D3(BJ)": 1.81, "rev-vdW-DF2": 1.77, "RPBE": 1.15, "ωB97M-V": 1.89}], "agreement": {"margin": 0.03, "all methods but RPBE": {"on_each_member's_sign": {"agree": 2, "disagree": 0}, "on_each_pair's_order": {"agree": 1, "disagree": 0}}, "all methods": {"on_each_member's_sign": {"agree": 2, "disagree": 0}, "on_each_pair's_order": {"agree": 1, "disagree": 0}}, "HSE06-D3(BJ) against r²SCAN+rVV10": {"on_each_member's_sign": {"agree": 2, "disagree": 0}, "on_each_pair's_order": {"agree": 1, "disagree": 0}, "mean_difference": -0.08, "mean_absolute_difference_as_percent_of_the_mean_size": 3.7, "mean_absolute_difference_in_changes_between_members_as_percent_of_their_mean_size": 3.8}, "rev-vdW-DF2 against r²SCAN+rVV10": {"on_each_member's_sign": {"agree": 2, "disagree": 0}, "on_each_pair's_order": {"agree": 1, "disagree": 0}, "mean_difference": -0.14, "mean_absolute_difference_as_percent_of_the_mean_size": 6.5, "mean_absolute_difference_in_changes_between_members_as_percent_of_their_mean_size": 3.8}, "ωB97M-V against r²SCAN+rVV10": {"on_each_member's_sign": {"agree": 2, "disagree": 0}, "on_each_pair's_order": {"agree": 1, "disagree": 0}, "mean_difference": -0.02, "mean_absolute_difference_as_percent_of_the_mean_size": 0.9, "mean_absolute_difference_in_changes_between_members_as_percent_of_their_mean_size": 3.8}, "RPBE against r²SCAN+rVV10": {"on_each_member's_sign": {"agree": 2, "disagree": 0}, "on_each_pair's_order": {"agree": 1, "disagree": 0}, "mean_difference": -0.715, "mean_absolute_difference_as_percent_of_the_mean_size": 33.0, "mean_absolute_difference_in_changes_between_members_as_percent_of_their_mean_size": 13.2}}}]}